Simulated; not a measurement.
{"formula": "Cs2NbI4Cl2", "space_group": "I4/mmm", "property": "band gap", "method": {"name": "HSE06, without phonons or spin–orbit coupling", "program": "dft", "known_error": "In our one test on a magnet of a 4d or 5d metal HSE06's gap was about 2 eV wider than the measured one, and in 44 magnetic insulators of 3d metals it missed by 0.7 eV on average."}, "notes": ["Whether the gap is direct is judged in the zone of the magnetic cell, which is twice as large as the crystal's primitive cell and folds its bands.", "Spin–orbit coupling, which is left out, may narrow this gap.", "In our tests on 207 iodides, it took 0.2 eV off the gap in the median, and up to 0.5.", "An atomic sphere holds only a third to three quarters of a 4d or 5d ion's spin.", "The remaining notes are on the crystal's structure and ground state.", "r²SCAN+rVV10 can choose the wrong magnetic order, or give one to a crystal that really has none."], "structure": {"cell": {"a": 8.246, "c": 10.326}, "sites": [["Cs", "4d", 0, 0.5, 0.25], ["Nb", "2a", 0, 0, 0], ["I", "8h", 0.2443, 0.2443, 0], ["Cl", "4e", 0, 0, 0.2289]], "relaxed_in": "r²SCAN+rVV10", "starting_structure": "a guess, made by putting other elements into another crystal's structure, and relaxing or resizing it with learned potentials"}, "values": {"band_gap_eV": 1.63, "gap_type": "direct", "least_direct_gap_eV": 1.63, "band_gap_with_spin_orbit_eV": null, "sizes_of_the_largest_moments_within_atomic_spheres_μB": {"Nb": 0.62}}, "ground_state": {"method": "r²SCAN+rVV10", "program": "dft", "energy_above_hull_meV_per_atom": 1, "band_gap_eV": 0.63, "band_gap_with_spin_orbit_eV": 0.61, "magnetic_order": "antiferromagnetic"}, "notes_on_the_results": {"notes": ["HSE06 with spin–orbit coupling isn't set up here for magnets. The change that the coupling makes in r²SCAN+rVV10 would leave a gap of 1.61 eV, but what it does to this partly filled shell there needn't hold in HSE06."]}, "run_times": {"this_property": ["HSE06 single point with band energies (18 atoms, 16 k-points, bands at 4 k-points, spin-polarised): 48 s on 32 vCPUs (Intel Xeon)."]}}